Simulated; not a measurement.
{"formula": "TlHg2AlBr4", "space_group": "P1", "property": "refractive index and optical absorption", "method": {"name": "r²SCAN+rVV10 by independent particles, moved to HSE06's gap, without excitons, local fields, phonons or spin–orbit coupling", "program": "dft", "known_error": "In our tests on 54 crystals with direct gaps over 1.2 eV, it missed the refractive index measured below the gap by 3% on average, while Abbe numbers were about a quarter too high, and absorption near the edge was often only half the measured."}, "notes": ["If p, d or f levels of Tl and Hg form a band edge, spin–orbit coupling mixes them, which can shrink the spread between polarisations.", "The onsets share the error of HSE06's gap. In our tests on ten halides of Tl or Pb, HSE06 without spin–orbit coupling missed the measured gap by 0.3 eV on average, either way.", "In our tests on five halides of Tl or Pb, HSE06's gap with the coupling was 0.4 to 1.0 eV narrower than the measured one.", "Coordinates of k are in the reciprocal axes of the conventional cell.", "The remaining notes are on the crystal's structure and ground state.", "Without spin–orbit coupling, the gap in r²SCAN+rVV10 of a halide of Tl or Pb is typically about 10% too narrow.", "With spin–orbit coupling a gap in r²SCAN+rVV10 is usually too narrow, so it needn't be nearer the real one than the gap without."], "caution": "Some of these results are doubtful; see the notes after them.", "values": {"refractive_index_at_long_wavelengths": 2.24, "electronic_permittivity": 5.0, "refractive_index_at_589_nm": 2.43, "refractive_index_at_589_nm_by_polarisation": {"nearly perpendicular to the ab plane": 2.28, "at 14° from b": 2.4, "at 33° from a": 2.59}, "birefringence_at_long_wavelengths": 0.179, "birefringence_at_589_nm": 0.314, "abbe_number": null, "onset_of_direct_absorption_at_1_per_μm_eV": 2.73, "onset_above_band_gap_eV": 0.17, "onset_of_direct_absorption_at_10_per_μm_eV": 2.91, "direct_absorption_at_589_nm_per_μm": 0, "efficiency_of_an_ideal_solar_cell_0.5_μm_thick_by_direct_absorption_percent": 7.6}, "structure": {"cell": {"a": 6.614, "b": 6.296, "c": 6.697, "alpha": 91.65, "beta": 97.53, "gamma": 111.37}, "sites": [["Tl", "1a", 0, 0, 0], ["Hg", "1a", 0.1813, 0.5384, 0.1963], ["Hg", "1a", 0.7008, 0.7143, 0.3082], ["Al", "1a", 0.5511, 0.2836, 0.7418], ["Br", "1a", 0.251, 0.0236, 0.535], ["Br", "1a", 0.5579, 0.1589, 1.0658], ["Br", "1a", 0.5072, 0.6304, 0.7589], ["Br", "1a", 0.8767, 0.3222, 0.6328]], "relaxed_in": "r²SCAN+rVV10", "starting_structure": "a calculated one from the Alexandria database"}, "ground_state": {"method": "r²SCAN+rVV10", "program": "dft", "energy_above_hull_meV_per_atom": 73, "magnetic_order": "none"}, "notes_on_the_results": {"notes": ["Every transition is moved up by 0.21 eV, which makes the least direct gap 2.73 eV, as in HSE06. The band gap in HSE06 is 2.56 eV, and without phonons nothing is absorbed between the two.", "The transition across r²SCAN+rVV10's least direct gap, at a point near k = (0.15, 0.19, 0.36), is allowed: its Kane energy 2|p|²/m is 2.07 eV, as a mean over polarisations.", "Some polarisation reaches 1 per μm at 2.73 eV, and at 2.91 eV all of them do, a spread of 0.19 eV. The first polarisation lies at 27° from a and the last nearly perpendicular to the ab plane, 85° apart.", "Up to 10 eV, the mean ε₂, smoothed by 0.1 eV, has peaks of 3.7 at 3.1 eV, 4.5 at 3.8 eV, 5.4 at 4.7 eV and 5.7 at 5.4 eV.", "The mean index rises by 0.2361 from 656 to 486 nm, for an Abbe number of 6.1, which doesn't count, since the crystal absorbs at or near those wavelengths.", "Sunlight (AM1.5G) offers 5.5 mA/cm² above the band gap of 2.56 eV, of which a film 500 nm thick on a mirror, with no reflection at its front, absorbs 3.7 by direct transitions. With only the radiative loss of a perfect absorber with that gap, a film's efficiency would be 7.6%.", "Spin–orbit coupling, which is left out, narrows the least direct gap by 0.24 eV, and may move the onsets by as much.", "The remaining notes are on the crystal's structure and ground state.", "The crystal's relaxation moved far from the starting structure."]}, "run_times": {"this_property": ["HSE06 single point with band energies (8 atoms, 48 k-points, bands at 7 k-points): 51 s on 16 vCPUs (Intel Xeon).", "r²SCAN+rVV10 single point with independent-particle optics (8 atoms, 75 k-points, 87 bands, k·p interpolation between the k-points): 88 s on 4 vCPUs (Intel Xeon).", "r²SCAN+rVV10 single point with independent-particle optics (8 atoms, 75 k-points, 1 k-point for the optics, 19 empty bands): 64 s on 4 vCPUs (Intel Xeon).", "Together these used 24 vCPU-minutes."]}}